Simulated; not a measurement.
{"formula": "BaZrO3", "space_group": "Pm-3m", "property": "point defect", "of": {"defect": "La on Ba's site"}, "method": {"name": "HSE06 supercell at one k-point, with the atoms held where r²SCAN left them after a search in PBEsol, and corrected for its size", "program": "VASP 6.6.1, with our DFT code for the band gap and the permittivities, and pydefect 0.10.1 for the correction", "known_error": "Twenty donors' levels were 0.13 eV from measured ones on average, but the eight deeper than 0.1 eV were 0.3 off and the worst 1.2."}, "notes": ["Charges from +1 to −1 were calculated, in a supercell of 60 atoms whose images lie 10.3 Å apart. There, at one mean-value k-point, away from Γ, VASP relaxed seven defect structures with PBEsol, and then, with r²SCAN, the best at each charge that the defect held. A relaxation stops, often at its first step in the second functional, once it is predicted to gain under 4 meV more in the first or 8 meV in the second, and that gain is counted. One that runs out of steps may have up to 50 meV left. The size correction (after Kumagai and Oba) uses a static permittivity of 54.", "Where La has a partly filled d or f shell, its levels are less sure, since its structures and spins are r²SCAN's, and a hybrid too can misplace such a shell.", "Only the nearest neighbours are listed, so longer bonds may be left out.", "The remaining notes are on the crystal's structure and ground state.", "The gap in r²SCAN is typically 20 to 30% too narrow, by our tests."], "caution": "Some of these results are doubtful; see the notes after them.", "values": {"host_band_gap_eV": 4.69, "stable_charges": null, "transition_levels": [{"charges": "+1/0", "above_valence_band_eV": null, "below_conduction_band_eV": null}]}, "structure": {"cell": {"a": 4.205}, "sites": [["Ba", "1a", 0, 0, 0], ["Zr", "1b", 0.5, 0.5, 0.5], ["O", "3c", 0, 0.5, 0.5]], "relaxed_in": "r²SCAN", "starting_structure": "a measured one from the Crystallography Open Database"}, "ground_state": {"method": "r²SCAN", "program": "our DFT code", "energy_above_hull_meV_per_atom": 0, "magnetic_order": "none"}, "notes_on_the_results": {"notes": ["VASP then ran HSE06 on two of the defect's structures and on the perfect cell, with the atoms held. Those are the states that were stable in r²SCAN or might become so, and the hybrid hasn't tested any other charge. The valence-band top is the perfect cell's highest level, moved by r²SCAN's step from its k-point to the true top, and the gap of 4.7 eV is HSE06's by our DFT code.", "The study in r²SCAN has these doubts. At a charge of 0 the electron settles on La, whose empty 4f levels r²SCAN puts too low, so that charge's energy and levels aren't settled. The hybrid ran only on its structures, so a level beside a charge of 0 isn't settled here either.", "As the Fermi level rises through the gap, the defect's charge seems to go from +1 to 0. (+1/0) isn't settled: at a charge of 0, the study in r²SCAN, with self-interaction taken out, traps its electron, and the hybrid binds it less than that study does, and by under 0.6 eV if at all, on a structure from that study. It isn't known whether the defect can turn negative.", "Counting from the valence-band top, the study from r²SCAN's energies, in the same gap, has (+1/0) at 4.28 eV. That study's energy at a charge of 0 isn't plain r²SCAN's, whose self-interaction tends to spread a carrier. The trapped electron's energy is taken from its orbital, as calculated in the same structure without that carrier. Not all of that study's levels are settled.", "At a charge of +1, it has 10 O at 2.52 to 3.16 Å, where Ba had 12 O at 2.97 Å.", "With self-interaction taken out, the study in r²SCAN traps an electron 0.41 eV from the conduction-band bottom, at a charge of 0. Methods can differ by half an eV or more on such a carrier, even on one structure.", "These further numbers aren't settled. A state at a charge of 0 isn't counted, since a carrier is bound less than in r²SCAN with its self-interaction taken out. If it is counted, then by HSE06's own states, at +1 and 0, (+1/0) lies 0.69 eV inside the conduction band. The energy of so spread an electron depends on the cell. At its one k-point, the perfect crystal's lowest empty level lies 0.48 eV above the conduction-band bottom, and the electron gains up to 0.15 eV by exchange with itself.", "No starting structure put a second electron into the first one's distortion, so a state with two may lie lower than any here, which would deepen its level or add one.", "HSE06 often makes so wide a gap too narrow, by a few tenths of an eV or, in the widest, by over 2 eV, so levels may lie further from one edge or both than is given, and one just inside the true gap may be missed."]}, "run_times": {"this_property": ["Our DFT code, r²SCAN single point (5 atoms, 128 k-points): 2 s on 4 vCPUs (AMD EPYC).", "Our DFT code, HSE06 single point with band energies (5 atoms, 5×5×5 k-mesh, bands at 1 k-point): 8 s on 16 vCPUs (AMD EPYC).", "Our DFT code, r²SCAN single point with band energies (5 atoms, 256 k-points, bands at 4 k-points): 4 s on 4 vCPUs (AMD EPYC).", "Our DFT code, r²SCAN DFPT Γ-point phonons, permittivity and Born charges with their ground state (5 atoms, 128 k-points, 128-point k-mesh for the density and further k-points of its own for the field's response): 17 s on 4 vCPUs (AMD EPYC).", "pydefect, finite-size charge corrections, 13 runs: 2 to 4 s each on 4 vCPUs (AMD EPYC), summing to 30 s.", "Its runs, timed or not, include those on the perfect crystal, and the semilocal search for the defect's structures."]}}